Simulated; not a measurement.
{"formula": "Ca5MgCu2", "space_group": "Immm", "property": "Bader charges", "method": {"name": "r²SCAN, with Bader's analysis of the density", "program": "our DFT code", "known_error": "In our tests on over 100 crystals, our DFT code's and VASP's mean charges of an element differed by 0.01 e in the median, and by about 0.3 e at most, in perchlorates, where our DFT code's match a calculation with all the electrons."}, "notes": ["Sites are numbered by element in the order of the structure's list, and are given only where an element's atoms differ by 0.05 e or more.", "A Bader charge is not an oxidation state: in a salt it's usually smaller, and in an alloy it also counts how the atoms share the space.", "Our own script averages the atoms' charges, and gives any maximum of the density on a bond between two like atoms of a non-metal or metalloid to those atoms.", "Electrons between the atoms, as in an electride, count as an atom's unless the density has a maximum there."], "structure": {"cell": {"a": 4.122, "b": 7.641, "c": 15.788}, "sites": [["Ca", "2a", 0, 0, 0], ["Ca", "8l", 0, 0.2374, 0.3484], ["Mg", "2d", 0.5, 0, 0.5], ["Cu", "4i", 0, 0, 0.192]], "relaxed_in": "r²SCAN", "starting_structure": "a calculated one from the Alexandria database"}, "values": {"mean_charges_e": {"Ca": 1.16, "Mg": -1.53, "Cu": -2.13}, "charges_of_unlike_sites_e": {"Ca1": 1.01, "Ca2": 1.2}, "mean_basin_volumes_Å3": {"Ca": 19.6, "Mg": 58.4, "Cu": 45.9}}, "ground_state": {"method": "r²SCAN", "program": "our DFT code", "energy_above_hull_meV_per_atom": 112, "magnetic_order": "none"}, "run_times": {"this_property": ["Our DFT code, r²SCAN single point with Bader charges (8 atoms, 384 k-points): 26 s on 4 vCPUs (AMD EPYC)."]}}